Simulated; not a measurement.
{"formula": "CuMn4AlSe8", "space_group": "F-43m", "property": "magnetic ground state among collinear orders", "method": {"name": "r²SCAN", "program": "dft", "known_error": "On metals of V to Ni other than oxides and halides in our tests, it told rightly whether a magnet has a net moment or is an antiferromagnet in 82 of 96, made strong magnets' net moments 14% too large on average, and gave moments to 13 of 22 that have no magnetic order. Its competing phases and elements may have used one too. Put on one zero, their energies agreed within 0.13 meV per atom in nine of ten, but about one magnetic run in fifty ended in another state."}, "notes": ["The moments are spins alone, and a site's is that within a sphere whose radius is about 0.4 of its atom's shortest bond.", "A label such as Se1 counts that element's sites, in the structure's order.", "The polarisation is averaged over about 0.1 eV.", "Without a U, r²SCAN can turn an insulating sulfide or selenide with moments into a metal, as r²SCAN did GaV₄S₈ in our tests, though most such metals had no gap in HSE06 either.", "r²SCAN can give a metal moments that are too large, or that the real one lacks, and can choose the wrong order."], "caution": "Some of these results are doubtful; see the notes after them.", "values": {"magnetic_order": "ferromagnetic", "kind_of_order_is_decided_in_this_method": true, "net_moment_μB_per_formula_unit": 16.0, "magnetisation_T": 0.63, "site_moments_μB": {"Cu": -0.18, "Mn": 3.99, "Al": 0.05, "Se1": -0.04, "Se2": -0.12}, "spin_polarisation_at_fermi_level_percent": 100, "whole_band_gap_of_the_insulating_spin_eV": 0.75, "list_of_orders": [{"order": "parallel spins", "energy_meV_per_magnetic_atom": 0}, {"order": "spins opposed in 2/3 of the Mn–Mn pairs at 3.63 Å, 2/3 at 3.87 Å and 2/3 at 6.50 Å", "energy_meV_per_magnetic_atom": 73}, {"order": "spins opposed in half of the Mn–Mn pairs at 3.63 Å, none at 3.87 Å and half at 6.50 Å", "energy_meV_per_magnetic_atom": 81}, {"order": "spins opposed in 2/3 of the Mn–Mn pairs at 3.63 Å, none at 3.87 Å and 2/3 at 6.50 Å", "energy_meV_per_magnetic_atom": 92}]}, "structure": {"cell": {"a": 10.606}, "sites": [["Cu", "4a", 0, 0, 0], ["Mn", "16e", 0.6289, 0.6289, 0.6289], ["Al", "4c", 0.25, 0.25, 0.25], ["Se", "16e", 0.3814, 0.3814, 0.3814], ["Se", "16e", 0.8701, 0.8701, 0.8701]], "relaxed_in": "r²SCAN", "starting_structure": "a calculated one, made by putting other elements into a structure from the Materials Project or the Crystallography Open Database and relaxing it with the learned potential PET-OMat"}, "ground_state": {"method": "r²SCAN", "program": "dft", "energy_above_hull_meV_per_atom": 24}, "notes_on_the_results": {"notes": ["By their coarse meshes of k-points, the list's energies can be several meV off.", "This is the lowest state found from six collinear starts. The list's distances and energies, per Mn, are from rougher runs with fewer k-points, on the structure relaxed from parallel spins. With the two compared states relaxed and with the full k-points, the best other state lies 63 meV per Mn higher. The list leaves out further states, from +120 up.", "The Mn ions lie on a symmetry axis and, by a rough count from the net moment, may have their d level partly filled, and no run started from a Jahn–Teller distortion that alternates from ion to ion. So r²SCAN could have missed a gap that needs such a distortion, or an order of the orbitals or charges.", "It is a half-metal, with its gap in the minority spin."]}}